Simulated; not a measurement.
{"formula": "CaMnFeAs2", "space_group": "I-4m2", "property": "altermagnetism and spin splitting", "method": {"name": "r²SCAN", "program": "dft", "known_error": "Its classing of a given order agreed with a second analysis for all 137 antiferromagnets in our tests, so it is as sure as the calculated order and structure."}, "notes": ["The remaining notes are on the crystal's structure and ground state.", "r²SCAN puts the magnetic metals Cr, Fe and Co too low in energy beside many of their compounds, so one that has been made can seem unstable, most of all where that element is among its competing phases.", "r²SCAN can give a metal moments that are too large, or that the real one lacks, and can choose the wrong order."], "caution": "The crystal's structure or ground state is in some doubt; see the notes after the results.", "values": {"is_altermagnet": false, "largest_spin_moment_within_a_sphere_μB": 3.52}, "structure": {"cell": {"a": 3.917, "c": 12.66}, "sites": [["Ca", "2a", 0, 0, 0], ["Mn", "2c", 0, 0.5, 0.25], ["Fe", "2d", 0, 0.5, 0.75], ["As", "4e", 0, 0, 0.3693]], "relaxed_in": "r²SCAN", "starting_structure": "a calculated one from the Alexandria database"}, "ground_state": {"method": "r²SCAN", "program": "dft", "energy_above_hull_meV_per_atom": 77, "magnetic_order": "antiferromagnetic"}, "notes_on_the_results": {"notes": ["In the calculated order, spins are opposed in 3/4 of the Fe–Mn pairs at 2.77 Å and in half of the Fe–Fe pairs at 3.92 Å. The real crystal's pattern can be another.", "It isn't an altermagnet, since a translation takes one spin's atoms to the other's, which makes the two spins' bands the same at every k-point. None of the orders that were searched is one.", "The remaining notes are on the crystal's structure and ground state.", "In its magnetic order, a distortion strains the crystal by up to 1.8% and shifts atoms by up to 0.08 Å, which is averaged out in the structure that is given.", "The ground state's bands, in r²SCAN, touch or overlap only slightly, and that functional can close a real gap."]}}